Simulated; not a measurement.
{"formula": "Cu3AsS4", "space_group": "P-43m", "property": "electron–phonon coupling and superconductivity", "method": {"name": "Harmonic phonons and their coupling to the electrons by linear response in r²SCAN, without spin–orbit coupling, and then the isotropic Eliashberg equations, with an assumed μ* of 0.13, the conventional value (arXiv:cond-mat/9604124), which we take at the phonons' root mean square energy", "program": "dft", "known_error": "In our tests on 39 superconductors it gave 0.3 to 5.5 times the measured transition temperature, and typically 1.3 times, on 20 its λ was typically 1.5 times the value inferred from experiment, and a few metals that hardly superconduct, or don't, got transitions of up to 12 K."}, "notes": ["The mesh of phonons stands for a supercell 16 Å wide. The electrons' smearing of 0.4 eV, with which the phonons were calculated, can hide a weak charge-density wave. For the sums over the Fermi surface, the phonons and their coupling were interpolated onto a much denser mesh.", "A transition temperature of zero means that none was found down to 0.1 K.", "The remaining notes are on the crystal's structure and ground state.", "A real form can lie above another if it is made at high pressure or temperature. DFT can also misrank two forms, as r²SCAN puts rutile above anatase, and hcp Co above bcc.", "r²SCAN puts Cu's and Ag's filled d levels too high, so such a compound's gap is typically 0.6 to 1.1 eV too narrow, and can close."], "caution": "Some of these results are doubtful; see the notes after them.", "structure": {"cell": {"a": 5.259}, "sites": [["Cu", "3c", 0, 0.5, 0.5], ["As", "1a", 0, 0, 0], ["S", "4e", 0.2525, 0.2525, 0.2525]], "relaxed_in": "r²SCAN", "starting_structure": "a calculated one from the Materials Project"}, "values": {"electron_phonon_coupling_lambda": 0.25, "lambda_by_the_element_that_moves": {"Cu": 0.11, "As": 0.04, "S": 0.11}, "three_lowest_branches_share_of_lambda_percent": 12, "most_strongly_coupled_share_of_the_zone_that_gives_half_of_lambda_percent": 34, "superconducting_temperature_K": 0.0, "superconducting_temperature_at_other_mu_star_K": {"0.10": 0, "0.16": 0}, "superconducting_temperature_anisotropic_K": 0.0, "sommerfeld_coefficient_with_phonon_enhancement_mJ_per_K2_per_mol_of_formula_units": 5.7, "states_of_both_spins_at_fermi_level_per_eV_per_atom": 0.24, "plasma_energy_eV": 2.1, "root_mean_square_fermi_speed_1e6_m_per_s": 0.36, "coupling_weighted_logarithmic_mean_phonon_energy_meV": 17, "coupling_weighted_root_mean_square_phonon_energy_meV": 22, "lambda_times_mean_square_phonon_energy_meV2": 120, "phonon_energy_below_which_half_of_lambda_lies_meV": 18, "highest_phonon_energy_meV": 41}, "ground_state": {"method": "r²SCAN", "program": "dft", "energy_above_hull_meV_per_atom": 37, "magnetic_order": "none"}, "notes_on_the_results": {"notes": ["With an eighth of the points on the mesh for the Fermi surface, λ comes out within 1%. The full mesh's density of states is within 3% of the converged one. The phonons' own mesh wasn't refined. The phonons were calculated directly at none of the wavevectors that would double the primitive cell, so an instability there could be missed.", "The remaining notes are on the crystal's structure and ground state.", "Another structure of this formula, one built by analogy with a form of Cu₃SbS₄, in space group I-42m, lies 14 meV per atom below the crystal."]}, "run_times": {"this_property": ["r²SCAN single point, 2 runs (8 atoms): 6 s (54 k-points) and 11 s (686 k-points) on 4 vCPUs (AMD EPYC).", "r²SCAN relaxation (8 atoms, 256 k-points, 2 steps): 8 s on 4 vCPUs (AMD EPYC).", "r²SCAN DFPT electron–phonon coupling with its ground state, Boltzmann resistivity and Eliashberg equations (8 atoms, 6×6×6 k-mesh, 3×3×3 q-mesh, 16×16×16 fine k- and q-mesh): 5.0 min on 60 vCPUs (Intel Xeon).", "Together these used 5.1 vCPU-hours."]}}